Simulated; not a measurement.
{"series": "Ions by the loss of NH2 from MF(NH2), in the gas", "what_changes": "the central atom, M", "about": "These values are gathered from the members' own records, and the series may have further members that aren't given here. A pair of members is compared in the methods that have both. The methods disagree on it if two put it in opposite orders, each by more than any stated margin, and it's otherwise too close to tell if one is within that margin. Signs are counted likewise. A percentage is null where the mean size is within the margin. Agreement between methods doesn't show that they're right.", "quantities": [{"quantity": "the threshold at 0 K of dissociative attachment, with the electron on what is lost, in eV", "methods_and_checks": ["A threshold is the least energy that an electron has to bring for the parts at rest, with no barrier or resonance calculated, and a negative one means that the step gives out energy. Single points in PySCF, in a triple-zeta basis with diffuse functions (quadruple zeta for CCSD(T)), on ωB97X-D3(BJ) structures, with a shared spin–orbit shift and, unless the value is vertical, zero-point energy. A member may never have been made. Each ion has the lowest form that any start reached. Other isomers weren't searched for, and may lie lower. Thresholds of attachment aren't checked against measurements."], "members": [{"member": "e⁻ + MgF(NH2) → MgF + NH2⁻", "ωB97M-V": 2.92, "PBE0-D3(BJ)": 2.79, "r²SCAN-D4": 2.76, "B2GP-PLYP-D3(BJ)": 2.83, "CCSD(T)": 2.85}, {"member": "e⁻ + TiF(NH2) → TiF + NH2⁻", "ωB97M-V": 3.33, "PBE0-D3(BJ)": 3.37, "r²SCAN-D4": 3.41, "B2GP-PLYP-D3(BJ)": 3.4, "CCSD(T)": 3.47}, {"member": "e⁻ + ZrF(NH2) → ZrF + NH2⁻", "note": "The methods disagree on the spin of ZrF: the quartet is lower in PBE0-D3(BJ) and r²SCAN-D4, by up to 0.18 eV. The relaxed ZrF is taken as the doublet in every method. The singlet of ZrF(NH2) lies too close to its triplet to be sure of its spin. Its own record has more doubts.", "ωB97M-V": 3.52, "PBE0-D3(BJ)": 3.91, "r²SCAN-D4": 3.78, "B2GP-PLYP-D3(BJ)": 3.65, "CCSD(T)": 3.42}, {"member": "e⁻ + HfF(NH2) → HfF + NH2⁻", "ωB97M-V": 3.71, "PBE0-D3(BJ)": 3.78, "r²SCAN-D4": 3.84, "B2GP-PLYP-D3(BJ)": 3.79, "CCSD(T)": 3.72}, {"member": "e⁻ + TaF(NH2) → TaF + NH2⁻", "note": "The methods disagree on the spin of TaF(NH2): the quartet is lower in PBE0-D3(BJ), by up to 0.08 eV. The relaxed TaF(NH2) is taken as the doublet in every method. In the reference determinant of B2GP-PLYP-D3(BJ), TaF(NH2) is a mixture of spins (⟨S²⟩ is 1.31, against 0.75 for a pure doublet), which makes B2GP-PLYP-D3(BJ) less sure. Its own record has more doubts.", "ωB97M-V": 3.82, "PBE0-D3(BJ)": 4.0, "r²SCAN-D4": 4.21, "B2GP-PLYP-D3(BJ)": 3.92, "CCSD(T)": 3.7}, {"member": "e⁻ + MoF(NH2) → MoF + NH2⁻", "ωB97M-V": 2.81, "PBE0-D3(BJ)": 2.89, "r²SCAN-D4": 2.84, "B2GP-PLYP-D3(BJ)": 2.91, "CCSD(T)": 2.83}, {"member": "e⁻ + WF(NH2) → WF + NH2⁻", "note": "The methods disagree on the spin of WF(NH2): the quintet is lower in PBE0-D3(BJ) and r²SCAN-D4, by up to 0.37 eV. The relaxed WF(NH2) is taken as the triplet in every method. The methods disagree on the spin of WF(NH2): the singlet is lower in r²SCAN-D4, by up to 0.10 eV. The relaxed WF(NH2) is taken as the triplet in every method.", "ωB97M-V": 3.97, "PBE0-D3(BJ)": 3.63, "r²SCAN-D4": 3.48, "B2GP-PLYP-D3(BJ)": 3.97, "CCSD(T)": 3.72}, {"member": "e⁻ + RuF(NH2) → RuF + NH2⁻", "ωB97M-V": 2.53, "PBE0-D3(BJ)": 2.83, "r²SCAN-D4": 2.94, "B2GP-PLYP-D3(BJ)": 2.72, "CCSD(T)": 2.78}, {"member": "e⁻ + CoF(NH2) → CoF + NH2⁻", "note": "The methods disagree on the spin of CoF: the quintet is lower in B2GP-PLYP-D3(BJ), by up to 0.10 eV. The relaxed CoF is taken as the triplet in every method. In r²SCAN-D4, CoF(NH2) slid away from the electronic state that it started in. Its own record has more doubts.", "ωB97M-V": 2.77, "PBE0-D3(BJ)": 2.99, "r²SCAN-D4": 3.05, "B2GP-PLYP-D3(BJ)": 3.03, "CCSD(T)": 2.98}, {"member": "e⁻ + RhF(NH2) → RhF + NH2⁻", "note": "The doublet of RhF(NH2) lies too close to its quartet to be sure of its spin. In r²SCAN-D4, RhF slid away from the electronic state that it started in.", "ωB97M-V": 2.01, "PBE0-D3(BJ)": 2.32, "r²SCAN-D4": 2.43, "B2GP-PLYP-D3(BJ)": 2.12, "CCSD(T)": 2.14}, {"member": "e⁻ + IrF(NH2) → IrF + NH2⁻", "note": "The spin–orbit shift, which is only rough for a transition metal's ions, is 0.32 eV for this value. The quartet of IrF(NH2) lies too close to its doublet to be sure of its spin. Its own record has more doubts.", "ωB97M-V": 2.95, "PBE0-D3(BJ)": 3.19, "r²SCAN-D4": 3.27, "B2GP-PLYP-D3(BJ)": 3.09, "CCSD(T)": 3.11}, {"member": "e⁻ + CuF(NH2) → CuF + NH2⁻", "note": "The double hybrid lies 0.73 eV outside the other functionals' range for this value. Either side may be wrong, as where one determinant describes a species badly.", "ωB97M-V": 1.91, "PBE0-D3(BJ)": 2.19, "r²SCAN-D4": 2.56, "B2GP-PLYP-D3(BJ)": 1.18, "CCSD(T)": 1.84}, {"member": "e⁻ + ZnF(NH2) → ZnF + NH2⁻", "ωB97M-V": 2.85, "PBE0-D3(BJ)": 2.85, "r²SCAN-D4": 2.82, "B2GP-PLYP-D3(BJ)": 2.83, "CCSD(T)": 2.9}, {"member": "e⁻ + BF(NH2) → BF + NH2⁻", "ωB97M-V": 2.6, "PBE0-D3(BJ)": 3.08, "r²SCAN-D4": 3.11, "B2GP-PLYP-D3(BJ)": 2.79, "CCSD(T)": 2.49}, {"member": "e⁻ + AlF(NH2) → AlF + NH2⁻", "ωB97M-V": 1.48, "PBE0-D3(BJ)": 1.85, "r²SCAN-D4": 1.99, "B2GP-PLYP-D3(BJ)": 1.73, "CCSD(T)": 1.61}, {"member": "e⁻ + GaF(NH2) → GaF + NH2⁻", "ωB97M-V": 0.45, "PBE0-D3(BJ)": 0.68, "r²SCAN-D4": 0.73, "B2GP-PLYP-D3(BJ)": 0.57, "CCSD(T)": 0.47}, {"member": "e⁻ + InF(NH2) → InF + NH2⁻", "ωB97M-V": 0.15, "PBE0-D3(BJ)": 0.29, "r²SCAN-D4": 0.35, "B2GP-PLYP-D3(BJ)": 0.1, "CCSD(T)": 0.05}, {"member": "e⁻ + SiF(NH2) → SiF + NH2⁻", "ωB97M-V": 4.02, "PBE0-D3(BJ)": 3.97, "r²SCAN-D4": 3.94, "B2GP-PLYP-D3(BJ)": 3.93, "CCSD(T)": 3.9}, {"member": "e⁻ + GeF(NH2) → GeF + NH2⁻", "ωB97M-V": 3.19, "PBE0-D3(BJ)": 3.25, "r²SCAN-D4": 3.24, "B2GP-PLYP-D3(BJ)": 3.23, "CCSD(T)": 3.18}, {"member": "e⁻ + SnF(NH2) → SnF + NH2⁻", "ωB97M-V": 2.66, "PBE0-D3(BJ)": 2.71, "r²SCAN-D4": 2.71, "B2GP-PLYP-D3(BJ)": 2.69, "CCSD(T)": 2.65}], "agreement": {"margin": 0.05, "all methods": {"on_each_member's_sign": {"agree": 19, "disagree": 0, "too_close_to_tell": 1}, "on_each_pair's_order": {"agree": 161, "disagree": 22, "too_close_to_tell": 7}}, "PBE0-D3(BJ) against ωB97M-V": {"on_each_member's_sign": {"agree": 20, "disagree": 0}, "on_each_pair's_order": {"agree": 169, "disagree": 14, "too_close_to_tell": 7}, "mean_difference": 0.146, "mean_absolute_difference_as_percent_of_the_mean_size": 7.4, "mean_absolute_difference_in_changes_between_members_as_percent_of_their_mean_size": 19.0}, "r²SCAN-D4 against ωB97M-V": {"on_each_member's_sign": {"agree": 20, "disagree": 0}, "on_each_pair's_order": {"agree": 166, "disagree": 18, "too_close_to_tell": 6}, "mean_difference": 0.19, "mean_absolute_difference_as_percent_of_the_mean_size": 9.9, "mean_absolute_difference_in_changes_between_members_as_percent_of_their_mean_size": 26.3}, "B2GP-PLYP-D3(BJ) against ωB97M-V": {"on_each_member's_sign": {"agree": 20, "disagree": 0}, "on_each_pair's_order": {"agree": 175, "disagree": 5, "too_close_to_tell": 10}, "mean_difference": 0.0415, "mean_absolute_difference_as_percent_of_the_mean_size": 5.2, "mean_absolute_difference_in_changes_between_members_as_percent_of_their_mean_size": 16.2}, "CCSD(T) against ωB97M-V": {"on_each_member's_sign": {"agree": 19, "disagree": 0, "too_close_to_tell": 1}, "on_each_pair's_order": {"agree": 175, "disagree": 4, "too_close_to_tell": 11}, "mean_difference": 0.008, "mean_absolute_difference_as_percent_of_the_mean_size": 3.9, "mean_absolute_difference_in_changes_between_members_as_percent_of_their_mean_size": 12.9}}}, {"quantity": "the threshold at 0 K of dissociative ionisation, in eV", "methods_and_checks": ["A threshold is the least energy that an electron has to bring for the parts at rest, with no barrier or resonance calculated, and a negative one means that the step gives out energy. Single points in PySCF, in a triple-zeta basis with diffuse functions (quadruple zeta for CCSD(T)), on ωB97X-D3(BJ) structures, with a shared spin–orbit shift and, unless the value is vertical, zero-point energy. A member may never have been made. Each ion has the lowest form that any start reached. Other isomers weren't searched for, and may lie lower. The check that follows covers only the members that are marked as within it. On 16 measured thresholds of dissociative ionisation (of halomethanes, three hydrides and three carbonyls), ωB97M-V is off by a mean of 0.25 eV (2.1%), which passes the limit of 3% that was set beforehand, as do its trends."], "members": [{"member": "e⁻ + MgF(NH2) → MgF⁺ + NH2 + 2 e⁻", "ωB97M-V": 11.36, "PBE0-D3(BJ)": 11.3, "r²SCAN-D4": 11.18, "B2GP-PLYP-D3(BJ)": 11.38, "CCSD(T)": 11.37}, {"member": "e⁻ + TiF(NH2) → TiF⁺ + NH2 + 2 e⁻", "ωB97M-V": 10.82, "PBE0-D3(BJ)": 10.91, "r²SCAN-D4": 11.08, "B2GP-PLYP-D3(BJ)": 10.93, "CCSD(T)": 11.12}, {"member": "e⁻ + ZrF(NH2) → ZrF⁺ + NH2 + 2 e⁻", "note": "The singlet of ZrF(NH2) lies too close to its triplet to be sure of its spin.", "ωB97M-V": 10.96, "PBE0-D3(BJ)": 11.01, "r²SCAN-D4": 10.96, "B2GP-PLYP-D3(BJ)": 11.0, "CCSD(T)": 11.04}, {"member": "e⁻ + HfF(NH2) → HfF⁺ + NH2 + 2 e⁻", "note": "In ωB97M-V, HfF⁺ is a mixture of spins (⟨S²⟩ is 0.38, against 0.00 for a pure singlet), and no energy is corrected for that.", "ωB97M-V": 11.53, "PBE0-D3(BJ)": 11.44, "r²SCAN-D4": 11.39, "B2GP-PLYP-D3(BJ)": 11.58, "CCSD(T)": 11.66}, {"member": "e⁻ + TaF(NH2) → TaF⁺ + NH2 + 2 e⁻", "note": "The methods disagree on the spin of TaF(NH2): the quartet is lower in PBE0-D3(BJ), by up to 0.08 eV. The relaxed TaF(NH2) is taken as the doublet in every method. In the reference determinant of B2GP-PLYP-D3(BJ), TaF(NH2) is a mixture of spins (⟨S²⟩ is 1.31, against 0.75 for a pure doublet), which makes B2GP-PLYP-D3(BJ) less sure.", "ωB97M-V": 12.24, "PBE0-D3(BJ)": 11.99, "r²SCAN-D4": 12.07, "B2GP-PLYP-D3(BJ)": 12.14, "CCSD(T)": 12.13}, {"member": "e⁻ + MoF(NH2) → MoF⁺ + NH2 + 2 e⁻", "ωB97M-V": 11.34, "PBE0-D3(BJ)": 11.48, "r²SCAN-D4": 11.63, "B2GP-PLYP-D3(BJ)": 11.45, "CCSD(T)": 11.57}, {"member": "e⁻ + WF(NH2) → WF⁺ + NH2 + 2 e⁻", "note": "The methods disagree on the spin of WF(NH2): the quintet is lower in PBE0-D3(BJ) and r²SCAN-D4, by up to 0.37 eV. The relaxed WF(NH2) is taken as the triplet in every method. The methods disagree on the spin of WF(NH2): the singlet is lower in r²SCAN-D4, by up to 0.10 eV. The relaxed WF(NH2) is taken as the triplet in every method.", "ωB97M-V": 12.61, "PBE0-D3(BJ)": 12.26, "r²SCAN-D4": 12.1, "B2GP-PLYP-D3(BJ)": 12.55, "CCSD(T)": 12.44}, {"member": "e⁻ + RuF(NH2) → RuF⁺ + NH2 + 2 e⁻", "ωB97M-V": 11.52, "PBE0-D3(BJ)": 11.58, "r²SCAN-D4": 11.63, "B2GP-PLYP-D3(BJ)": 11.57, "CCSD(T)": 11.64}, {"member": "e⁻ + CoF(NH2) → CoF⁺ + NH2 + 2 e⁻", "note": "In r²SCAN-D4, CoF(NH2) slid away from the electronic state that it started in.", "ωB97M-V": 12.15, "PBE0-D3(BJ)": 12.16, "r²SCAN-D4": 12.38, "B2GP-PLYP-D3(BJ)": 12.15, "CCSD(T)": 12.27}, {"member": "e⁻ + RhF(NH2) → RhF⁺ + NH2 + 2 e⁻", "note": "The doublet of RhF(NH2) lies too close to its quartet to be sure of its spin.", "ωB97M-V": 11.85, "PBE0-D3(BJ)": 11.93, "r²SCAN-D4": 11.97, "B2GP-PLYP-D3(BJ)": 11.93, "CCSD(T)": 11.97}, {"member": "e⁻ + IrF(NH2) → IrF⁺ + NH2 + 2 e⁻", "note": "The quartet of IrF(NH2) lies too close to its doublet to be sure of its spin. In the reference determinant of B2GP-PLYP-D3(BJ), IrF(NH2) is a mixture of spins (⟨S²⟩ is 1.01, against 0.75 for a pure doublet), which makes B2GP-PLYP-D3(BJ) less sure.", "ωB97M-V": 12.96, "PBE0-D3(BJ)": 13.07, "r²SCAN-D4": 13.29, "B2GP-PLYP-D3(BJ)": 13.16, "CCSD(T)": 13.21}, {"member": "e⁻ + CuF(NH2) → CuF⁺ + NH2 + 2 e⁻", "ωB97M-V": 12.94, "PBE0-D3(BJ)": 13.0, "r²SCAN-D4": 13.37, "B2GP-PLYP-D3(BJ)": 12.79, "CCSD(T)": 13.1}, {"member": "e⁻ + ZnF(NH2) → ZnF⁺ + NH2 + 2 e⁻", "ωB97M-V": 12.91, "PBE0-D3(BJ)": 12.89, "r²SCAN-D4": 13.01, "B2GP-PLYP-D3(BJ)": 12.91, "CCSD(T)": 12.96}, {"member": "e⁻ + BF(NH2) → BF⁺ + NH2 + 2 e⁻", "ωB97M-V": 14.35, "PBE0-D3(BJ)": 14.47, "r²SCAN-D4": 14.33, "B2GP-PLYP-D3(BJ)": 14.31, "CCSD(T)": 14.33}, {"member": "e⁻ + AlF(NH2) → AlF⁺ + NH2 + 2 e⁻", "ωB97M-V": 11.91, "PBE0-D3(BJ)": 11.98, "r²SCAN-D4": 11.93, "B2GP-PLYP-D3(BJ)": 11.94, "CCSD(T)": 12.0}, {"member": "e⁻ + GaF(NH2) → GaF⁺ + NH2 + 2 e⁻", "ωB97M-V": 11.75, "PBE0-D3(BJ)": 11.7, "r²SCAN-D4": 11.74, "B2GP-PLYP-D3(BJ)": 11.73, "CCSD(T)": 11.81}, {"member": "e⁻ + InF(NH2) → InF⁺ + NH2 + 2 e⁻", "ωB97M-V": 10.82, "PBE0-D3(BJ)": 10.74, "r²SCAN-D4": 10.76, "B2GP-PLYP-D3(BJ)": 10.81, "CCSD(T)": 10.85}, {"member": "e⁻ + SiF(NH2) → SiF⁺ + NH2 + 2 e⁻", "ωB97M-V": 11.86, "PBE0-D3(BJ)": 12.03, "r²SCAN-D4": 12.03, "B2GP-PLYP-D3(BJ)": 11.91, "CCSD(T)": 11.98}, {"member": "e⁻ + GeF(NH2) → GeF⁺ + NH2 + 2 e⁻", "ωB97M-V": 11.29, "PBE0-D3(BJ)": 11.36, "r²SCAN-D4": 11.4, "B2GP-PLYP-D3(BJ)": 11.35, "CCSD(T)": 11.4}, {"member": "e⁻ + SnF(NH2) → SnF⁺ + NH2 + 2 e⁻", "ωB97M-V": 10.56, "PBE0-D3(BJ)": 10.54, "r²SCAN-D4": 10.58, "B2GP-PLYP-D3(BJ)": 10.55, "CCSD(T)": 10.6}], "agreement": {"margin": 0.05, "all methods": {"on_each_member's_sign": {"agree": 20, "disagree": 0}, "on_each_pair's_order": {"agree": 170, "disagree": 7, "too_close_to_tell": 13}}, "PBE0-D3(BJ) against ωB97M-V": {"on_each_member's_sign": {"agree": 20, "disagree": 0}, "on_each_pair's_order": {"agree": 175, "disagree": 2, "too_close_to_tell": 13}, "mean_difference": 0.0055, "mean_absolute_difference_as_percent_of_the_mean_size": 0.8, "mean_absolute_difference_in_changes_between_members_as_percent_of_their_mean_size": 13.3}, "r²SCAN-D4 against ωB97M-V": {"on_each_member's_sign": {"agree": 20, "disagree": 0}, "on_each_pair's_order": {"agree": 171, "disagree": 5, "too_close_to_tell": 14}, "mean_difference": 0.055, "mean_absolute_difference_as_percent_of_the_mean_size": 1.4, "mean_absolute_difference_in_changes_between_members_as_percent_of_their_mean_size": 23.0}, "B2GP-PLYP-D3(BJ) against ωB97M-V": {"on_each_member's_sign": {"agree": 20, "disagree": 0}, "on_each_pair's_order": {"agree": 178, "disagree": 0, "too_close_to_tell": 12}, "mean_difference": 0.0205, "mean_absolute_difference_as_percent_of_the_mean_size": 0.5, "mean_absolute_difference_in_changes_between_members_as_percent_of_their_mean_size": 8.4}, "CCSD(T) against ωB97M-V": {"on_each_member's_sign": {"agree": 20, "disagree": 0}, "on_each_pair's_order": {"agree": 177, "disagree": 2, "too_close_to_tell": 11}, "mean_difference": 0.086, "mean_absolute_difference_as_percent_of_the_mean_size": 1.0, "mean_absolute_difference_in_changes_between_members_as_percent_of_their_mean_size": 11.9}}}, {"quantity": "the threshold at 0 K of dissociative attachment, with the electron on what remains, in eV", "methods_and_checks": ["A threshold is the least energy that an electron has to bring for the parts at rest, with no barrier or resonance calculated, and a negative one means that the step gives out energy. Single points in PySCF, in a triple-zeta basis with diffuse functions (quadruple zeta for CCSD(T)), on ωB97X-D3(BJ) structures, with a shared spin–orbit shift and, unless the value is vertical, zero-point energy. A member may never have been made. Each ion has the lowest form that any start reached. Other isomers weren't searched for, and may lie lower. Thresholds of attachment aren't checked against measurements."], "members": [{"member": "e⁻ + MgF(NH2) → MgF⁻ + NH2", "ωB97M-V": 2.18, "PBE0-D3(BJ)": 2.01, "r²SCAN-D4": 2.07, "B2GP-PLYP-D3(BJ)": 2.21, "CCSD(T)": 2.19}, {"member": "e⁻ + TiF(NH2) → TiF⁻ + NH2", "ωB97M-V": 3.03, "PBE0-D3(BJ)": 3.11, "r²SCAN-D4": 3.22, "B2GP-PLYP-D3(BJ)": 3.13, "CCSD(T)": 3.11}, {"member": "e⁻ + ZrF(NH2) → ZrF⁻ + NH2", "note": "The singlet of ZrF(NH2) lies too close to its triplet to be sure of its spin. In the reference determinant of B2GP-PLYP-D3(BJ), ZrF⁻ is a mixture of spins (⟨S²⟩ is 2.21, against 2.00 for a pure triplet), which makes B2GP-PLYP-D3(BJ) less sure.", "ωB97M-V": 3.41, "PBE0-D3(BJ)": 3.46, "r²SCAN-D4": 3.47, "B2GP-PLYP-D3(BJ)": 3.59, "CCSD(T)": 3.36}, {"member": "e⁻ + HfF(NH2) → HfF⁻ + NH2", "ωB97M-V": 4.39, "PBE0-D3(BJ)": 4.11, "r²SCAN-D4": 4.08, "B2GP-PLYP-D3(BJ)": 4.39, "CCSD(T)": 4.33}, {"member": "e⁻ + TaF(NH2) → TaF⁻ + NH2", "note": "The methods disagree on the spin of TaF(NH2): the quartet is lower in PBE0-D3(BJ), by up to 0.08 eV. The relaxed TaF(NH2) is taken as the doublet in every method. In the reference determinant of B2GP-PLYP-D3(BJ), TaF(NH2) is a mixture of spins (⟨S²⟩ is 1.31, against 0.75 for a pure doublet), which makes B2GP-PLYP-D3(BJ) less sure.", "ωB97M-V": 3.94, "PBE0-D3(BJ)": 3.85, "r²SCAN-D4": 3.95, "B2GP-PLYP-D3(BJ)": 4.02, "CCSD(T)": 3.85}, {"member": "e⁻ + MoF(NH2) → MoF⁻ + NH2", "note": "The methods disagree on the spin of MoF⁻: the septet is lower in r²SCAN-D4, by up to 0.07 eV. The relaxed MoF⁻ is taken as the quintet in every method.", "ωB97M-V": 2.6, "PBE0-D3(BJ)": 2.78, "r²SCAN-D4": 2.76, "B2GP-PLYP-D3(BJ)": 2.76, "CCSD(T)": 2.62}, {"member": "e⁻ + WF(NH2) → WF⁻ + NH2", "note": "The methods disagree on the spin of WF(NH2): the quintet is lower in PBE0-D3(BJ) and r²SCAN-D4, by up to 0.37 eV. The relaxed WF(NH2) is taken as the triplet in every method. The methods disagree on the spin of WF(NH2): the singlet is lower in r²SCAN-D4, by up to 0.10 eV. The relaxed WF(NH2) is taken as the triplet in every method.", "ωB97M-V": 3.28, "PBE0-D3(BJ)": 3.13, "r²SCAN-D4": 3.04, "B2GP-PLYP-D3(BJ)": 3.38, "CCSD(T)": 3.1}, {"member": "e⁻ + RuF(NH2) → RuF⁻ + NH2", "ωB97M-V": 2.07, "PBE0-D3(BJ)": 2.12, "r²SCAN-D4": 2.02, "B2GP-PLYP-D3(BJ)": 2.04, "CCSD(T)": 1.94}, {"member": "e⁻ + CoF(NH2) → CoF⁻ + NH2", "note": "In r²SCAN-D4, CoF(NH2) slid away from the electronic state that it started in.", "ωB97M-V": 2.03, "PBE0-D3(BJ)": 2.05, "r²SCAN-D4": 2.05, "B2GP-PLYP-D3(BJ)": 2.1, "CCSD(T)": 2.11}, {"member": "e⁻ + RhF(NH2) → RhF⁻ + NH2", "note": "The methods disagree on the spin of RhF⁻: the doublet is lower in ωB97M-V, by up to 0.05 eV. The relaxed RhF⁻ is taken as the quartet in every method. The doublet of RhF(NH2) lies too close to its quartet to be sure of its spin. Its own record has more doubts.", "ωB97M-V": 1.6, "PBE0-D3(BJ)": 1.58, "r²SCAN-D4": 1.53, "B2GP-PLYP-D3(BJ)": 1.5, "CCSD(T)": 1.52}, {"member": "e⁻ + IrF(NH2) → IrF⁻ + NH2", "note": "The quartet of IrF(NH2) lies too close to its doublet to be sure of its spin. In the reference determinant of B2GP-PLYP-D3(BJ), IrF(NH2) is a mixture of spins (⟨S²⟩ is 1.01, against 0.75 for a pure doublet), which makes B2GP-PLYP-D3(BJ) less sure.", "ωB97M-V": 2.01, "PBE0-D3(BJ)": 2.0, "r²SCAN-D4": 2.02, "B2GP-PLYP-D3(BJ)": 1.98, "CCSD(T)": 1.93}, {"member": "e⁻ + CuF(NH2) → CuF⁻ + NH2", "note": "The double hybrid lies 0.81 eV outside the other functionals' range for this value. Either side may be wrong, as where one determinant describes a species badly.", "ωB97M-V": 1.38, "PBE0-D3(BJ)": 1.4, "r²SCAN-D4": 1.58, "B2GP-PLYP-D3(BJ)": 0.58, "CCSD(T)": 1.34}, {"member": "e⁻ + ZnF(NH2) → ZnF⁻ + NH2", "ωB97M-V": 1.56, "PBE0-D3(BJ)": 1.51, "r²SCAN-D4": 1.47, "B2GP-PLYP-D3(BJ)": 1.57, "CCSD(T)": 1.68}, {"member": "e⁻ + InF(NH2) → InF⁻ + NH2", "ωB97M-V": 0.63, "PBE0-D3(BJ)": 0.55, "r²SCAN-D4": 0.54, "B2GP-PLYP-D3(BJ)": 0.58, "CCSD(T)": 0.57}, {"member": "e⁻ + SiF(NH2) → SiF⁻ + NH2", "ωB97M-V": 3.95, "PBE0-D3(BJ)": 3.56, "r²SCAN-D4": 3.44, "B2GP-PLYP-D3(BJ)": 3.81, "CCSD(T)": 3.8}, {"member": "e⁻ + GeF(NH2) → GeF⁻ + NH2", "ωB97M-V": 2.96, "PBE0-D3(BJ)": 2.75, "r²SCAN-D4": 2.65, "B2GP-PLYP-D3(BJ)": 2.95, "CCSD(T)": 2.93}, {"member": "e⁻ + SnF(NH2) → SnF⁻ + NH2", "ωB97M-V": 2.28, "PBE0-D3(BJ)": 2.1, "r²SCAN-D4": 2.01, "B2GP-PLYP-D3(BJ)": 2.29, "CCSD(T)": 2.25}], "agreement": {"margin": 0.05, "all methods": {"on_each_member's_sign": {"agree": 17, "disagree": 0}, "on_each_pair's_order": {"agree": 118, "disagree": 7, "too_close_to_tell": 11}}, "PBE0-D3(BJ) against ωB97M-V": {"on_each_member's_sign": {"agree": 17, "disagree": 0}, "on_each_pair's_order": {"agree": 125, "disagree": 1, "too_close_to_tell": 10}, "mean_difference": -0.0724, "mean_absolute_difference_as_percent_of_the_mean_size": 4.7, "mean_absolute_difference_in_changes_between_members_as_percent_of_their_mean_size": 13.8}, "r²SCAN-D4 against ωB97M-V": {"on_each_member's_sign": {"agree": 17, "disagree": 0}, "on_each_pair's_order": {"agree": 119, "disagree": 4, "too_close_to_tell": 13}, "mean_difference": -0.0824, "mean_absolute_difference_as_percent_of_the_mean_size": 6.2, "mean_absolute_difference_in_changes_between_members_as_percent_of_their_mean_size": 18.7}, "B2GP-PLYP-D3(BJ) against ωB97M-V": {"on_each_member's_sign": {"agree": 17, "disagree": 0}, "on_each_pair's_order": {"agree": 131, "disagree": 0, "too_close_to_tell": 5}, "mean_difference": -0.0247, "mean_absolute_difference_as_percent_of_the_mean_size": 4.4, "mean_absolute_difference_in_changes_between_members_as_percent_of_their_mean_size": 15.6}, "CCSD(T) against ωB97M-V": {"on_each_member's_sign": {"agree": 17, "disagree": 0}, "on_each_pair's_order": {"agree": 130, "disagree": 0, "too_close_to_tell": 6}, "mean_difference": -0.0394, "mean_absolute_difference_as_percent_of_the_mean_size": 3.0, "mean_absolute_difference_in_changes_between_members_as_percent_of_their_mean_size": 7.8}}}]}